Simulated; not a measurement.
{"material": "W(110) on B-ended MgB₂(10−14) (aluminium diboride structure)", "family": "metal films on ceramics with which they would react", "design": {"metal": "W(110)", "substrate": "MgB2(10-14):B"}, "interface": "W(110) on B-ended MgB₂(10−14) (aluminium diboride structure)", "metal_structure": "bcc", "model": "A clean film on a clean face, at 0 K. It is strained to a common cell with at least six of its atoms to a layer, and never to a smaller one or a multiple of that, even where the two lattices match, so it usually meets the face at many different sites. The work of adhesion is the work to part them, or twice the metal's surface energy if that is less. The contact angle follows from it by the Young–Dupré equation.", "method": "r²SCAN+rVV10 with PAW at 450 eV, in the DFT code. The learned potential PET-MAD searched for the face's reconstruction and the film's placing, and DFT relaxed the lowest that it found, with the ceramic's lower half held and the film's outer layers rigid. There is no dipole correction. Each material's crystal and surface energy, and an insulator's band edges, were calculated once beforehand, and aren't among this design's timed runs.", "check_against_measurements": {"summary": "This method failed its check. On 45 pairs that would react, changes in the work of adhesion were 1.3 J/m² from those of liquid drops, mostly read at second hand, where 0.45 was allowed and predicting none gives 0.94. Under half of the large changes had the right sign. The drops' works were divided by 0.78, for temperature. A real drop lies on the products of its reaction, while this film lies on the unreacted crystal. The angle was not scored, and the height and any barrier are unchecked.", "properties": {}}, "warnings": ["This face's ending names its highest atoms, or an ionic crystal's highest cation, which needn't make up its whole outer plane."], "work_of_adhesion_J_per_m2": 3.76, "work_to_part_J_per_m2": 3.76, "work_to_part_before_sides_relax_J_per_m2": 4.99, "work_to_part_by_PET_MAD_J_per_m2": 3.27, "given_back_as_sides_relax_J_per_m2": {"film": 0.27, "ceramic": 0.96}, "contact_angle_degrees": 92, "metal_surface_energy_J_per_m2": 3.91, "ceramic_surface_energy_mean_of_both_faces_J_per_m2": 2.19, "first_layer_above_highest_ceramic_atom_angstrom": 1.34, "first_layer_to_nearest_ceramic_atom": {"W–B": {"least_angstrom": 2.12, "mean_angstrom": 2.88, "film_atoms": 14, "film_atoms_near_the_least": 8, "near_means_within_angstrom": 0.35}, "W–Mg": {"least_angstrom": 2.65, "mean_angstrom": 3.31, "film_atoms": 14, "film_atoms_near_the_least": 6, "near_means_within_angstrom": 0.35}}, "in_the_top_angstrom_of_a_cell_of_the_bare_face": "2 B", "area_angstrom2": 103.0, "film_principal_strains": [0.0566, -0.015], "angle_as_laid_between_film_shortest_in_plane_bond_and_face_shortest_repeat_degrees": 33.6, "k_mesh": [3, 2, 1], "crystals": ["MgB₂ is indexed in P6/mmm, with a = 3.067 Å, c = 3.504 Å, as DFT relaxed it. It started from the Crystallography Open Database's entry 1000026, which PET-MAD relaxed first."], "structure_relaxed_by_PET_MAD": {"cell_angstrom": [[-4.424, 8.069, 0.0], [-11.286, -2.69, 0.0], [0.0, 0.0, 27.214]], "elements": ["B", "B", "B", "B", "B", "B", "Mg", "Mg", "Mg", "B", "B", "B", "B", "B", "B", "Mg", "Mg", "Mg", "B", "B", "B", "B", "B", "B", "Mg", "Mg", "Mg", "B", "B", "B", "B", "B", "B", "Mg", "Mg", "Mg", "B", "B", "B", "B", "B", "B", "Mg", "Mg", "Mg", "B", "B", "B", "B", "B", "B", "Mg", "Mg", "Mg", "B", "B", "B", "B", "B", "B", "Mg", "Mg", "Mg", "B", "B", "B", "B", "B", "B", "Mg", "Mg", "Mg", "B", "B", "B", "B", "B", "B", "Mg", "Mg", "Mg", "B", "B", "B", "B", "B", "B", "Mg", "Mg", "Mg", "W", "W", "W", "W", "W", "W", "W", "W", "W", "W", "W", "W", "W", "W", "W", "W", "W", "W", "W", "W", "W", "W", "W", "W", "W", "W", "W", "W", "W", "W", "W", "W", "W", "W", "W", "W", "W", "W", "W", "W", "W", "W", "W", "W", "W", "W", "W", "W", "W", "W", "W", "W", "W", "W", "W", "W"], "positions_angstrom": [[-14.432, 0.821, 13.432], [-12.965, -1.846, 13.442], [-14.379, 5.132, 13.719], [-12.344, 0.183, 13.62], [-9.057, -1.456, 13.499], [-13.722, 3.659, 13.667], [-8.652, 2.314, 12.744], [-6.941, -0.325, 12.777], [-10.01, 4.988, 12.709], [-11.75, -1.158, 12.528], [-14.748, 4.113, 12.443], [-13.177, 1.438, 12.498], [-11.718, 0.542, 12.116], [-10.27, -2.077, 12.286], [-13.181, 3.153, 12.152], [-5.462, 2.282, 12.312], [-3.969, -0.459, 12.383], [-6.884, 4.954, 12.195], [-10.322, 1.326, 11.578], [-8.81, -1.312, 11.706], [-11.806, 4.015, 11.581], [-8.862, 0.416, 11.35], [-11.812, 5.74, 11.378], [-10.36, 3.073, 11.358], [-3.915, 4.827, 11.259], [-2.445, 2.145, 11.206], [-5.394, 7.536, 11.274], [-7.362, 1.22, 10.942], [-10.308, 6.585, 10.936], [-8.832, 3.904, 10.925], [-7.341, 2.976, 10.731], [-5.857, 0.285, 10.73], [-8.81, 5.663, 10.718], [-10.755, -0.674, 10.284], [-13.738, 4.729, 10.291], [-12.249, 2.025, 10.274], [-5.851, 3.781, 10.261], [-4.376, 1.092, 10.282], [-7.326, 6.482, 10.262], [-4.389, 2.836, 9.951], [-2.914, 0.149, 9.954], [-5.859, 5.534, 9.946], [-9.298, 1.898, 9.575], [-7.823, -0.791, 9.575], [-10.773, 4.588, 9.575], [-2.918, 3.648, 9.298], [-1.443, 0.958, 9.298], [-4.392, 6.337, 9.298], [-12.728, 0.017, 9.02], [-11.254, -2.672, 9.02], [-14.203, 2.707, 9.02], [-6.348, 1.767, 8.743], [-4.874, -0.923, 8.743], [-7.823, 4.456, 8.743], [-11.259, 0.824, 8.366], [-9.784, -1.866, 8.366], [-12.734, 3.514, 8.366], [-9.766, -0.107, 8.075], [-12.716, 5.272, 8.075], [-11.241, 2.583, 8.075], [-4.864, 4.331, 7.988], [-3.389, 1.641, 7.988], [-6.339, 7.02, 7.988], [-8.251, 0.724, 7.597], [-11.201, 6.103, 7.597], [-9.726, 3.414, 7.597], [-8.238, 2.479, 7.342], [-6.763, -0.21, 7.342], [-9.713, 5.169, 7.342], [-11.764, -1.198, 7.135], [-14.713, 4.181, 7.135], [-13.238, 1.492, 7.135], [-6.7, 3.324, 6.784], [-5.226, 0.634, 6.784], [-8.175, 6.014, 6.784], [-5.273, 2.355, 6.537], [-3.798, -0.335, 6.537], [-6.747, 5.045, 6.537], [-10.121, 1.449, 6.256], [-8.646, -1.241, 6.256], [-11.595, 4.138, 6.256], [-3.779, 3.203, 5.812], [-2.304, 0.513, 5.812], [-5.254, 5.893, 5.812], [-4.254, 4.694, 5.639], [-2.779, 2.004, 5.639], [-5.728, 7.384, 5.639], [-7.124, 1.342, 5.5], [-10.074, 6.721, 5.5], [-8.599, 4.032, 5.5], [-20.08, 11.701, 14.9], [-18.121, 7.544, 15.198], [-18.304, 4.914, 14.988], [-20.476, 8.951, 14.939], [-20.92, 6.231, 15.086], [-21.164, 3.599, 15.166], [-23.077, 10.291, 15.048], [-23.309, 7.621, 15.19], [-23.815, 4.951, 15.212], [-23.994, 2.262, 15.147], [-25.915, 8.956, 15.196], [-26.27, 6.321, 15.06], [-15.547, 6.43, 14.95], [-17.521, 10.177, 14.972], [-14.287, 4.25, 17.197], [-16.495, 8.29, 17.272], [-16.855, 5.579, 17.236], [-19.075, 9.65, 17.222], [-19.463, 6.926, 17.311], [-19.744, 4.239, 17.287], [-21.616, 10.976, 17.208], [-21.959, 8.299, 17.292], [-22.293, 5.599, 17.324], [-22.64, 2.922, 17.34], [-24.508, 9.63, 17.292], [-24.877, 6.94, 17.302], [-25.243, 4.253, 17.284], [-27.427, 8.282, 17.28], [-20.168, 11.648, 19.479], [-17.955, 7.614, 19.479], [-18.303, 4.924, 19.479], [-20.516, 8.959, 19.479], [-20.864, 6.269, 19.479], [-21.212, 3.579, 19.479], [-23.076, 10.304, 19.479], [-23.424, 7.614, 19.479], [-23.772, 4.924, 19.479], [-24.12, 2.234, 19.479], [-25.984, 8.959, 19.479], [-26.332, 6.269, 19.479], [-15.395, 6.269, 19.479], [-17.607, 10.304, 19.479], [-14.289, 4.252, 21.714], [-16.501, 8.286, 21.714], [-16.849, 5.597, 21.714], [-19.061, 9.631, 21.714], [-19.409, 6.942, 21.714], [-19.758, 4.252, 21.714], [-21.622, 10.976, 21.714], [-21.97, 8.286, 21.714], [-22.318, 5.597, 21.714], [-22.666, 2.907, 21.714], [-24.53, 9.631, 21.714], [-24.878, 6.942, 21.714], [-25.226, 4.252, 21.714], [-27.438, 8.286, 21.714]]}, "structure_relaxed_by_DFT": {"cell_angstrom": [[-4.424, 8.069, 0.0], [-11.286, -2.69, 0.0], [0.0, 0.0, 27.214]], "elements": ["B", "B", "B", "B", "B", "B", "Mg", "Mg", "Mg", "B", "B", "B", "B", "B", "B", "Mg", "Mg", "Mg", "B", "B", "B", "B", "B", "B", "Mg", "Mg", "Mg", "B", "B", "B", "B", "B", "B", "Mg", "Mg", "Mg", "B", "B", "B", "B", "B", "B", "Mg", "Mg", "Mg", "B", "B", "B", "B", "B", "B", "Mg", "Mg", "Mg", "B", "B", "B", "B", "B", "B", "Mg", "Mg", "Mg", "B", "B", "B", "B", "B", "B", "Mg", "Mg", "Mg", "B", "B", "B", "B", "B", "B", "Mg", "Mg", "Mg", "B", "B", "B", "B", "B", "B", "Mg", "Mg", "Mg", "W", "W", "W", "W", "W", "W", "W", "W", "W", "W", "W", "W", "W", "W", "W", "W", "W", "W", "W", "W", "W", "W", "W", "W", "W", "W", "W", "W", "W", "W", "W", "W", "W", "W", "W", "W", "W", "W", "W", "W", "W", "W", "W", "W", "W", "W", "W", "W", "W", "W", "W", "W", "W", "W", "W", "W"], "positions_angstrom": [[-14.462, 0.76, 13.457], [-13.007, -1.904, 13.451], [-14.456, 5.06, 13.726], [-12.618, 0.094, 13.546], [-9.137, -1.521, 13.538], [-13.793, 3.578, 13.657], [-8.622, 2.346, 12.71], [-6.973, -0.341, 12.781], [-10.008, 4.979, 12.697], [-11.763, -1.19, 12.576], [-14.774, 4.095, 12.409], [-13.226, 1.481, 12.536], [-11.7, 0.568, 12.245], [-10.288, -2.121, 12.289], [-13.229, 3.17, 12.122], [-5.488, 2.268, 12.244], [-3.995, -0.469, 12.296], [-6.895, 4.954, 12.166], [-10.331, 1.324, 11.648], [-8.836, -1.331, 11.734], [-11.832, 4.018, 11.592], [-8.877, 0.402, 11.369], [-11.829, 5.744, 11.375], [-10.37, 3.074, 11.367], [-3.947, 4.803, 11.267], [-2.456, 2.137, 11.202], [-5.429, 7.53, 11.28], [-7.373, 1.213, 10.947], [-10.314, 6.587, 10.961], [-8.845, 3.904, 10.914], [-7.345, 2.974, 10.719], [-5.856, 0.29, 10.754], [-8.818, 5.662, 10.721], [-10.778, -0.679, 10.327], [-13.744, 4.722, 10.29], [-12.257, 2.011, 10.304], [-5.866, 3.778, 10.243], [-4.388, 1.088, 10.248], [-7.338, 6.476, 10.241], [-4.388, 2.838, 9.918], [-2.917, 0.149, 9.918], [-5.864, 5.535, 9.923], [-9.298, 1.898, 9.575], [-7.823, -0.791, 9.575], [-10.773, 4.588, 9.575], [-2.918, 3.648, 9.298], [-1.443, 0.958, 9.298], [-4.392, 6.337, 9.298], [-12.728, 0.017, 9.02], [-11.254, -2.672, 9.02], [-14.203, 2.707, 9.02], [-6.348, 1.767, 8.743], [-4.874, -0.923, 8.743], [-7.823, 4.456, 8.743], [-11.259, 0.824, 8.366], [-9.784, -1.866, 8.366], [-12.734, 3.514, 8.366], [-9.766, -0.107, 8.075], [-12.716, 5.272, 8.075], [-11.241, 2.583, 8.075], [-4.864, 4.331, 7.988], [-3.389, 1.641, 7.988], [-6.339, 7.02, 7.988], [-8.251, 0.724, 7.597], [-11.201, 6.103, 7.597], [-9.726, 3.414, 7.597], [-8.238, 2.479, 7.342], [-6.763, -0.21, 7.342], [-9.713, 5.169, 7.342], [-11.764, -1.198, 7.135], [-14.713, 4.181, 7.135], [-13.238, 1.492, 7.135], [-6.7, 3.324, 6.784], [-5.226, 0.634, 6.784], [-8.175, 6.014, 6.784], [-5.273, 2.355, 6.537], [-3.798, -0.335, 6.537], [-6.747, 5.045, 6.537], [-10.121, 1.449, 6.256], [-8.646, -1.241, 6.256], [-11.595, 4.138, 6.256], [-3.779, 3.203, 5.812], [-2.304, 0.513, 5.812], [-5.254, 5.893, 5.812], [-4.254, 4.694, 5.639], [-2.779, 2.004, 5.639], [-5.728, 7.384, 5.639], [-7.124, 1.342, 5.5], [-10.074, 6.721, 5.5], [-8.599, 4.032, 5.5], [-20.16, 11.615, 14.888], [-18.189, 7.466, 15.219], [-18.395, 4.846, 14.973], [-20.579, 8.863, 14.937], [-20.994, 6.172, 15.098], [-21.234, 3.53, 15.174], [-23.133, 10.221, 15.037], [-23.402, 7.542, 15.189], [-23.889, 4.892, 15.198], [-24.062, 2.189, 15.144], [-25.998, 8.897, 15.168], [-26.42, 6.252, 14.947], [-15.626, 6.349, 14.982], [-17.64, 10.121, 15.007], [-14.365, 4.187, 17.204], [-16.566, 8.225, 17.25], [-16.928, 5.509, 17.231], [-19.161, 9.573, 17.219], [-19.543, 6.854, 17.303], [-19.821, 4.167, 17.269], [-21.703, 10.907, 17.195], [-22.044, 8.236, 17.274], [-22.37, 5.54, 17.3], [-22.714, 2.857, 17.315], [-24.602, 9.554, 17.26], [-24.961, 6.866, 17.269], [-25.315, 4.188, 17.265], [-27.495, 8.214, 17.258], [-20.246, 11.58, 19.457], [-18.034, 7.545, 19.457], [-18.382, 4.856, 19.457], [-20.594, 8.89, 19.457], [-20.942, 6.201, 19.457], [-21.29, 3.511, 19.457], [-23.154, 10.235, 19.457], [-23.503, 7.545, 19.457], [-23.851, 4.856, 19.457], [-24.199, 2.166, 19.457], [-26.063, 8.89, 19.457], [-26.411, 6.201, 19.457], [-15.474, 6.201, 19.457], [-17.686, 10.235, 19.457], [-14.367, 4.183, 21.693], [-16.58, 8.218, 21.693], [-16.928, 5.528, 21.693], [-19.14, 9.563, 21.693], [-19.488, 6.873, 21.693], [-19.836, 4.183, 21.693], [-21.7, 10.908, 21.693], [-22.048, 8.218, 21.693], [-22.396, 5.528, 21.693], [-22.745, 2.838, 21.693], [-24.609, 9.563, 21.693], [-24.957, 6.873, 21.693], [-25.305, 4.183, 21.693], [-27.517, 8.218, 21.693]]}, "notes_on_the_results": {"warnings": ["Relaxed from where they part, the two sides would give 3.99 J/m². The work to part is less, since a side lies lower when it's relaxed as it was first made.", "By PET-MAD's energies of known phases, these two would react, by 0.20 eV an atom. This is their contact before any new phase has grown."]}, "run_times": ["search of a film's placings with PET-MAD (146 atoms): 167 s on 16 vCPUs (Intel Xeon).", "r²SCAN+rVV10 relaxation of a slab, 6 runs (56 to 146 atoms): 24 to 610 s each on 16 vCPUs (AMD EPYC, Intel Xeon)."]}